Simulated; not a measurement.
{"formula": "LaAu2In4", "space_group": "Pnma", "property": "optical response and colour of a metal", "method": {"name": "r²SCAN", "program": "dft", "known_error": "In our tests on 21 metals, its reflectance near 633 nm missed the measured one by 4 percentage points in the median, but by 19 to 28 in copper, TiN and AuAl₂, and in an earlier test by 38 in VN."}, "notes": ["The spectrum is that of independent particles, without local fields or spin–orbit coupling. The free electrons' damping isn't calculated, but taken as 0.1 eV. The transitions between bands are smeared by 0.1 eV, and their lifetimes, which would smooth peaks and dips, are left out.", "A reflectance is a flat surface's at normal incidence, and the colour is that of its mirror reflection in daylight. They and ε are means over polarisations. The film is free-standing and has that mean ε, and the sunlight is AM1.5G. The sphere is far smaller than the wavelength, and a value for a range is a mean over photon energy.", "r²SCAN puts the filled d bands of Au too high, so any transitions from them begin too low, in a true metal by some tenths of an eV. r²SCAN misplaces the f levels of La, so the transitions from or to them are unreliable.", "The lowest plasmon is taken as the first energy at which ε₁ rises through zero with an ε₂ under 2, or under 5 if that zero is sharp. The strongest peak of energy loss can lie far higher. Over 8 eV ε₁ often grazes zero, so the plasmon can be many eV wide, and another zero could have counted. Its energy hasn't been tested against measurement."], "structure": {"cell": {"a": 18.626, "b": 4.715, "c": 7.481}, "sites": [["La", "4c", 0.1415, 0.25, 0.0233], ["Au", "4c", 0.2162, 0.25, 0.5334], ["Au", "4c", 0.4634, 0.25, 0.7434], ["In", "4c", 0.0659, 0.25, 0.4815], ["In", "4c", 0.3106, 0.25, 0.2337], ["In", "4c", 0.316, 0.25, 0.8258], ["In", "4c", 0.4648, 0.25, 0.3564]], "relaxed_in": "r²SCAN", "starting_structure": "a measured one from the Crystallography Open Database"}, "values": {"unscreened_plasma_energy_of_free_electrons_eV": 3.21, "least_unscreened_plasma_energy_over_polarisations_eV": 2.62, "polarisation_of_plasmon_and_onset": "along b", "lowest_plasmon_eV": 11.72, "interband_onset_eV": null, "reflectance_percent": {"450 nm": 63, "550 nm": 62, "633 nm": 63, "650 nm": 63}, "permittivity_at_633_nm": {"ε1": -5.3, "ε2": 30}, "interband_ε2": {"0.5 eV": 74, "0.75 eV": 50, "1 eV": 43, "1.25 eV": 37, "1.5 eV": 35, "2 eV": 29, "3 eV": 17, "5 eV": 4.9}, "plasmonic_quality_−ε1/ε2_at_633_nm": 0.17, "colour_CIELAB": {"L*": 83, "a*": 1, "b*": 0, "C*": 1}, "sunlight_absorbed_by_an_opaque_piece_percent": 36, "daylight_through_a_10_nm_film_percent": 16, "width_of_hyperbolic_range_eV": 0.0, "absorption_of_a_small_sphere_in_water_um2_per_um3": {"400 to 700 nm": 12, "700 to 1350 nm": 3.7}, "mean_interband_ε2_from_800_to_2500_nm": 45}, "ground_state": {"method": "r²SCAN", "program": "dft", "energy_above_hull_meV_per_atom": 0, "magnetic_order": "none"}, "notes_on_the_results": {"notes": ["The free electrons' plasma energy is 3.21 eV (2.6 along a, 4.1 along b and 2.7 along c). The plasmon is given for light polarised along b, where the crystal conducts best. With the transitions between bands, the lowest plasmon lies at 11.72 eV, where that polarisation's ε₁ rises through zero and ε₂, with the free electrons' part, is 0.73.", "For light polarised along b, the ε₂ of the transitions between bands is already over 1 at 0.3 eV, the lowest energy that is looked at, so no onset is given. A clear window, in which it stays under 1 just above the plasmon, is looked for only where the plasmon lies under 5 eV.", "At 633 nm, depending on the polarisation, it reflects 65% along a, 64% along b and 61% along c, a contrast of 4 points.", "The absorption of a small sphere of it in water has no strong, clear peak between 0.5 and 5 eV, but rises to 106 μm² per μm³ by 5 eV. The sphere's plasmon needs ε₁ near −3.5 and a small ε₂.", "From 0.63 eV to 1.80 eV, ε₁ is negative for one polarisation and positive for another. But to count as hyperbolic it has to be larger in size than ε₂ in both, and no such range is 0.05 eV wide. Within that stretch it comes nearest at 1.08 eV, where ε is 13 + 34i along a, −15 + 43i along b and 2.7 + 51i along c."]}, "run_times": {"this_property": ["r²SCAN single point with independent-particle optics (28 atoms, 100 k-points, 231 empty bands): 1.8 h on 16 vCPUs (AMD EPYC)."]}}